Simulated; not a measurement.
{"formula": "C11H10N2O5S", "space_group": "P-1", "property": "electric field gradients and quadrupole couplings", "method": {"name": "r²SCAN+rVV10", "program": "dft", "known_error": "In our tests on 74 crystals, 83 quadrupole couplings of various elements lay typically 10% from the measured ones, and within 25% four times in five, though small ones can be far off."}, "notes": ["The gradients are for atoms at rest. Vzz is the tensor's principal value of largest size. A coupling is the size of eQVzz/h, for the isotope's tabulated quadrupole moment Q (Stone, IAEA, INDC(NDS)-0833, 2021). A site's number counts its element's sites in the structure's order.", "Our tests had no ²H, and no ¹⁴N in a molecule. Where water or a CH₃, NH₃ or NH₄ group turns, a measured coupling is an average, and can be far smaller.", "The remaining notes are on the crystal's structure and ground state.", "In a crystal of molecules, the gap in r²SCAN+rVV10 was typically 35 to 45% narrower than by G₀W₀ in our tests."], "caution": "Some of these results are doubtful; see the notes after them.", "structure": {"cell": {"a": 6.715, "b": 9.421, "c": 9.528, "alpha": 80.79, "beta": 73.76, "gamma": 87.8}, "sites": [["C", "2i", 0.0118, 0.4024, 0.2049], ["C", "2i", 0.0123, 0.742, 0.8377], ["C", "2i", 0.0722, 0.6719, 0.2769], ["C", "2i", 0.0942, 0.414, 0.6362], ["C", "2i", 0.1008, 0.9361, 0.6463], ["C", "2i", 0.1223, 0.5461, 0.6741], ["C", "2i", 0.1711, 0.1526, 0.1733], ["C", "2i", 0.1763, 0.4916, 0.1183], ["C", "2i", 0.2067, 0.6249, 0.1533], ["C", "2i", 0.2536, 0.0889, 0.0314], ["C", "2i", 0.4127, 0.1608, 0.7764], ["H", "2i", 0.0377, 0.7283, 0.9473], ["H", "2i", 0.0956, 0.7766, 0.3035], ["H", "2i", 0.2018, 0.9983, 0.5485], ["H", "2i", 0.2028, 0.3801, 0.5401], ["H", "2i", 0.2814, 0.455, 0.0221], ["H", "2i", 0.3, 0.2119, 0.1861], ["H", "2i", 0.2854, 0.1222, 0.7426], ["H", "2i", 0.3337, 0.693, 0.0835], ["H", "2i", 0.4748, 0.2608, 0.7066], ["H", "2i", 0.466, 0.9198, 0.2275], ["O", "2i", 0.2465, 0.9645, 0.0168], ["O", "2i", 0.2957, 0.6274, 0.5804], ["O", "2i", 0.3352, 0.1963, 0.9233], ["O", "2i", 0.4529, 0.6539, 0.7789], ["O", "2i", 0.4696, 0.1737, 0.4567], ["N", "2i", 0.0928, 0.0446, 0.3036], ["N", "2i", 0.1859, 0.8267, 0.7298], ["S", "2i", 0.3899, 0.7352, 0.6592]], "relaxed_in": "r²SCAN+rVV10", "starting_structure": "a measured one from the Crystallography Open Database"}, "values": {"sites": {"C1": {"Vzz_1e21_V_per_m2": 1.63, "asymmetry": 0.75}, "C2": {"Vzz_1e21_V_per_m2": 3.39, "asymmetry": 0.5}, "C3": {"Vzz_1e21_V_per_m2": 3.22, "asymmetry": 0.12}, "C4": {"Vzz_1e21_V_per_m2": 2.37, "asymmetry": 0.37}, "C5": {"Vzz_1e21_V_per_m2": -3.83, "asymmetry": 0.42}, "C6": {"Vzz_1e21_V_per_m2": 3.91, "asymmetry": 0.94}, "C7": {"Vzz_1e21_V_per_m2": 2.0, "asymmetry": 0.93}, "C8": {"Vzz_1e21_V_per_m2": 2.85, "asymmetry": 0.25}, "C9": {"Vzz_1e21_V_per_m2": 3.08, "asymmetry": 0.06}, "C10": {"Vzz_1e21_V_per_m2": 3.39, "asymmetry": 0.98}, "C11": {"Vzz_1e21_V_per_m2": 5.1, "asymmetry": 0.05}, "H1": {"Vzz_1e21_V_per_m2": 2.59, "asymmetry": 0.02, "isotope": "2H", "quadrupole_coupling_size_MHz": 0.179, "highest_NQR_line_MHz": 0.135}, "H2": {"Vzz_1e21_V_per_m2": 2.78, "asymmetry": 0.06, "isotope": "2H", "quadrupole_coupling_size_MHz": 0.192, "highest_NQR_line_MHz": 0.147}, "H3": {"Vzz_1e21_V_per_m2": 2.68, "asymmetry": 0.07, "isotope": "2H", "quadrupole_coupling_size_MHz": 0.185, "highest_NQR_line_MHz": 0.142}, "H4": {"Vzz_1e21_V_per_m2": 2.9, "asymmetry": 0.07, "isotope": "2H", "quadrupole_coupling_size_MHz": 0.2, "highest_NQR_line_MHz": 0.153}, "H5": {"Vzz_1e21_V_per_m2": 2.81, "asymmetry": 0.07, "isotope": "2H", "quadrupole_coupling_size_MHz": 0.194, "highest_NQR_line_MHz": 0.149}, "H6": {"Vzz_1e21_V_per_m2": 2.57, "asymmetry": 0.03, "isotope": "2H", "quadrupole_coupling_size_MHz": 0.177, "highest_NQR_line_MHz": 0.134}, "H7": {"Vzz_1e21_V_per_m2": 2.82, "asymmetry": 0.09, "isotope": "2H", "quadrupole_coupling_size_MHz": 0.195, "highest_NQR_line_MHz": 0.15}, "H8": {"Vzz_1e21_V_per_m2": 2.86, "asymmetry": 0.06, "isotope": "2H", "quadrupole_coupling_size_MHz": 0.198, "highest_NQR_line_MHz": 0.151}, "H9": {"Vzz_1e21_V_per_m2": 2.8, "asymmetry": 0.09, "isotope": "2H", "quadrupole_coupling_size_MHz": 0.194, "highest_NQR_line_MHz": 0.15}, "H10": {"Vzz_1e21_V_per_m2": 2.73, "asymmetry": 0.09, "isotope": "2H", "quadrupole_coupling_size_MHz": 0.189, "highest_NQR_line_MHz": 0.146}, "O1": {"Vzz_1e21_V_per_m2": -15.0, "asymmetry": 0.08, "isotope": "17O", "quadrupole_coupling_size_MHz": 9.3, "highest_NQR_line_MHz": 2.79}, "O2": {"Vzz_1e21_V_per_m2": 16.1, "asymmetry": 0.92, "isotope": "17O", "quadrupole_coupling_size_MHz": 9.98, "highest_NQR_line_MHz": 2.68}, "O3": {"Vzz_1e21_V_per_m2": 15.5, "asymmetry": 0.37, "isotope": "17O", "quadrupole_coupling_size_MHz": 9.57, "highest_NQR_line_MHz": 2.8}, "O4": {"Vzz_1e21_V_per_m2": 11.5, "asymmetry": 0.07, "isotope": "17O", "quadrupole_coupling_size_MHz": 7.09, "highest_NQR_line_MHz": 2.12}, "O5": {"Vzz_1e21_V_per_m2": 11.7, "asymmetry": 0.12, "isotope": "17O", "quadrupole_coupling_size_MHz": 7.26, "highest_NQR_line_MHz": 2.17}, "N1": {"Vzz_1e21_V_per_m2": -7.55, "asymmetry": 0.19, "Vzz_axis": "at 45° to its shortest bond (to C)", "isotope": "14N", "quadrupole_coupling_size_MHz": 3.73, "highest_NQR_line_MHz": 2.98}, "N2": {"Vzz_1e21_V_per_m2": -10.0, "asymmetry": 0.16, "Vzz_axis": "at 76° to its shortest bond (to C)", "isotope": "14N", "quadrupole_coupling_size_MHz": 4.95, "highest_NQR_line_MHz": 3.91}, "S": {"Vzz_1e21_V_per_m2": 6.47, "asymmetry": 0.98, "isotope": "33S", "quadrupole_coupling_size_MHz": 10.9, "highest_NQR_line_MHz": 6.24}}}, "ground_state": {"method": "r²SCAN+rVV10", "program": "dft", "energy_above_hull_meV_per_atom": 301, "magnetic_order": "none"}, "notes_on_the_results": {"notes": ["By Löwdin's projections, N1's p orbital along the axis of Vzz holds 1.56 electrons, and the two across it 1.16 each on average; N2's p orbital along the axis of Vzz holds 1.66 electrons, and the two across it 1.20 each on average. These counts move charge from anions to cations, so they compare only between sites with like neighbours, and to about 0.03 electron. In our tests such counts followed large changes of a gradient, but not always those of about 10%.", "Where the asymmetry is near 1, Vzz's sign and axis say little."]}, "run_times": {"this_property": ["r²SCAN+rVV10 single point with electric field gradients (58 atoms, 80 k-points): 26 s on 16 vCPUs (AMD EPYC).", "r²SCAN+rVV10 single point (58 atoms, 80 k-points): 42 s on 16 vCPUs (AMD EPYC).", "Together these used 18 vCPU-minutes."]}}